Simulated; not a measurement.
{"formula": "La8P3OTe4", "space_group": "R-3m", "property": "relaxed structure and formation energy", "method": {"name": "r²SCAN+rVV10", "program": "dft"}, "notes": ["A learned potential took the relaxation's first steps, and DFT finished it. No distortion of lower symmetry was looked for, except any that an order of spins or orbitals brings, so the crystal may be unstable against one.", "The values with spin–orbit coupling rest on a further run, with no atom moved. All the others leave it out.", "The hull is built from a list of measured and predicted phases of these elements, in the same method. Most of those were relaxed by a learned potential and then loosely by DFT, which in a few left the potential's cell as it was.", "The states at the Fermi level are averaged over about 0.1 eV.", "A label such as La1 counts that element's sites, in the structure's order.", "Our list of phases has no other structure of this formula, so none was compared."], "values": {"formation_energy_eV_per_atom": -1.977, "energy_above_hull_meV_per_atom": 96, "cohesive_energy_eV_per_atom": 5.56, "band_gap_eV": 0.0, "states_at_fermi_level_per_eV_per_atom": 0.43, "unenhanced_sommerfeld_coefficient_mJ_per_K2_per_mol_of_atoms": 1.01, "density_g_per_cm3": 6.19, "volume_Å3_per_atom": 29.03, "magnetic_order": "none", "formation_energy_with_spin_orbit_eV_per_atom": -1.975, "band_gap_with_spin_orbit_eV": 0.0, "states_at_fermi_level_with_spin_orbit_per_eV_per_atom": 0.43, "dimensions_of_bonding": 3, "is_polar": false, "nearest_neighbours_Å": {"La–O": 2.81, "La–P": 2.93, "La–Te": 3.23}, "neighbours": {"La1": "3 P at 2.93 Å and 3 Te at 3.23 Å [LaP₃Te₃ octahedron, angles 82 to 93°]", "La2": "1 O at 2.81 Å, 2 P at 2.94 Å, 3 Te (2 at 3.24 and 1 at 3.35 Å) and 2 La at 3.86 Å [LaOP₂Te₃ octahedron, angles 80 to 96°]", "P": "6 La (2 at 2.93 and 4 at 2.94 Å)", "O": "6 La at 2.81 Å", "Te1": "6 La at 3.35 Å", "Te2": "6 La (2 at 3.23 and 4 at 3.24 Å)"}, "lowest_mixture_of_other_formulas": [{"formula": "La2PTe", "space_group": "R-3m", "share_of_atoms": 0.75, "formation_energy_eV_per_atom": -1.913, "structure_is_from": "Alexandria"}, {"formula": "La2O2Te", "space_group": "I4/mmm", "share_of_atoms": 0.156, "formation_energy_eV_per_atom": -3.34, "structure_is_from": "the Materials Project"}, {"formula": "La2Te", "space_group": "I4/mmm", "share_of_atoms": 0.094, "formation_energy_eV_per_atom": -1.236, "structure_is_from": "Alexandria"}], "energy_above_that_mixture_meV_per_atom": 96}, "structure": {"cell": {"a": 8.523, "c": 22.153}, "sites": [["La", "6c", 0, 0, 0.2387], ["La", "18h", 0.16, 0.84, 0.5688], ["P", "9d", 0.5, 0, 0.5], ["O", "3b", 0, 0, 0.5], ["Te", "3a", 0, 0, 0], ["Te", "9e", 0.5, 0, 0]], "relaxed_in": "r²SCAN+rVV10", "before_relaxation": {"source": "a calculated one from the Alexandria database", "space_group": "R-3m", "cell": {"a": 8.537, "c": 22.264}, "sites": [["La", "6c", 0, 0, 0.2385], ["La", "18h", 0.1605, 0.8395, 0.5687], ["P", "9d", 0.5, 0, 0.5], ["O", "3b", 0, 0, 0.5], ["Te", "3a", 0, 0, 0], ["Te", "9e", 0.5, 0, 0]]}}, "notes_on_the_results": {"notes": ["Through its 3 P and 3 Te, La1 shares edges with 12 La, and corners with 6 La (La–P/Te–La 180°). Through its 2 P, 1 O and 3 Te, La2 shares edges with 12 La, and corners with 6 La (La–O/P/Te–La 180°).", "The formation energy is relative to double hcp La, black P (measured enthalpies usually start from red P or else from white P, which lies higher), O₂ molecules and trigonal Te.", "No lower state came from starting with parallel or opposed spins."], "on_the_method": {"known_error": "On compounds with a large volume per atom in our tests, it missed measured formation enthalpies by 0.06 eV per atom and volumes by 1.7% on average. Its competing phases and elements may have used any of our builds. Put on one zero, their energies agreed within 0.13 meV per atom in nine of ten, but about one magnetic run in fifty ended in another state."}}, "run_times": {"relaxation_and_ground_state": ["The learned potential PET-MAD, first guess at the structure, which DFT may not use (16 atoms): 14 s on 4 vCPUs (AMD EPYC).", "r²SCAN+rVV10 single point, 2 runs (16 atoms): 23 s (4×4×4 k-mesh, light settings) and 60 s (25 k-points, spin-polarised) on 4 vCPUs (Intel Xeon).", "r²SCAN+rVV10 single point, 9 runs: from 14 s to 43 s (both of those: 16 atoms, 4×4×4 k-mesh, spin-polarised, light settings) on 16 vCPUs (Intel Xeon), summing to 3.9 min.", "r²SCAN+rVV10 relaxation (16 atoms, 108 k-points, 5 steps): 19 s on 16 vCPUs (Intel Xeon).", "r²SCAN+rVV10 single point with band energies (16 atoms, 100 k-points, bands at 65 k-points): 41 s on 16 vCPUs (Intel Xeon).", "r²SCAN+rVV10 single point with density of states (16 atoms, 50 k-points, 400-point k-mesh for the density of states): 23 s on 16 vCPUs (Intel Xeon).", "r²SCAN+rVV10+SOC single point with density of states (16 atoms, 50 k-points, 400-point k-mesh for the density of states): 89 s on 16 vCPUs (Intel Xeon).", "Together these used 1.9 vCPU-hours."]}}